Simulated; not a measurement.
{"formula": "Rb2MoO4", "space_group": "C2/m", "property": "electric field gradients and quadrupole couplings", "method": {"name": "r²SCAN", "program": "dft", "known_error": "In our tests on 74 crystals, 83 quadrupole couplings of various elements lay typically 10% from the measured ones, and within 25% four times in five, though small ones can be far off."}, "notes": ["The gradients are for atoms at rest. Vzz is the tensor's principal value of largest size. A coupling is the size of eQVzz/h, for the isotope's tabulated quadrupole moment Q (Stone, IAEA, INDC(NDS)-0833, 2021). A site's number counts its element's sites in the structure's order.", "The remaining notes are on the crystal's structure and ground state.", "In a wide-gap oxide of Ti, V, Nb, Ta, Mo or W, the gap in r²SCAN is typically 0 to 15% below the measured edge of absorption, by our tests."], "caution": "Some of these results are doubtful; see the notes after them.", "structure": {"cell": {"a": 12.849, "b": 6.233, "c": 7.853, "beta": 115.66}, "sites": [["Rb", "4i", 0.012, 0, 0.2381], ["Rb", "4i", 0.3441, 0, 0.2547], ["Mo", "4i", 0.3258, 0, 0.7783], ["O", "4i", 0.1754, 0, 0.6282], ["O", "4i", 0.4093, 0, 0.6483], ["O", "8j", 0.1421, 0.2682, 0.078]], "relaxed_in": "r²SCAN", "starting_structure": "a measured one from the Crystallography Open Database"}, "values": {"sites": {"Rb1": {"Vzz_1e21_V_per_m2": -3.26, "asymmetry": 0.34, "Vzz_axis": "towards a neighbouring O", "isotope": "87Rb", "quadrupole_coupling_size_MHz": 10.5, "highest_NQR_line_MHz": 5.35}, "Rb2": {"Vzz_1e21_V_per_m2": 3.62, "asymmetry": 0.94, "Vzz_axis": "along b", "isotope": "87Rb", "quadrupole_coupling_size_MHz": 11.7, "highest_NQR_line_MHz": 6.65}, "Mo": {"Vzz_1e21_V_per_m2": -2.64, "asymmetry": 0.56, "isotope": "95Mo", "quadrupole_coupling_size_MHz": 1.41, "highest_NQR_line_MHz": 0.4}, "O1": {"Vzz_1e21_V_per_m2": 1.28, "asymmetry": 0.35, "isotope": "17O", "quadrupole_coupling_size_MHz": 0.791, "highest_NQR_line_MHz": 0.232}, "O2": {"Vzz_1e21_V_per_m2": 1.32, "asymmetry": 0.58, "isotope": "17O", "quadrupole_coupling_size_MHz": 0.814, "highest_NQR_line_MHz": 0.231}, "O3": {"Vzz_1e21_V_per_m2": 1.36, "asymmetry": 0.79, "isotope": "17O", "quadrupole_coupling_size_MHz": 0.843, "highest_NQR_line_MHz": 0.231}}}, "ground_state": {"method": "r²SCAN", "program": "dft", "energy_above_hull_meV_per_atom": 0, "magnetic_order": "none"}, "notes_on_the_results": {"notes": ["Where the asymmetry is near 1, Vzz's sign and axis say little."]}, "run_times": {"this_property": ["r²SCAN single point with electric field gradients (14 atoms, 144 k-points): 16 s on 4 vCPUs (AMD EPYC)."]}}